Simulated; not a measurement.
{"step": "Mo((CH3)3CN)2(N(CH3)2)2* → Mo((CH3)3CN)2(CH3NCH2)(N(CH3)2)* + H*", "covered_by": "Zn*, 25 in the cell, or 14.3 a nm²", "face": "Mo(110)", "about": "Part of a network of reactions for the thermal atomic layer deposition of Mo on itself. The slab was cut from the crystal at rev-vdW-DF2's lattice (a = 3.149 Å), and is 6.7 Å thick, with its lowest 50% of atoms held. In rev-vdW-DF2's tests of this slab with Cl, CO and an adatom, a finer k-mesh than the energies' moved an energy of adsorption by up to 0.03 eV (1.5%), a wider cell (where the site was the same) by 0.02 eV (0.8%), and more held layers by 0.02 eV (0.9%), where the percentages are of those energies' mean size. ", "method": "Plane-wave PAW DFT in our DFT code. rev-vdW-DF2 made the structures and vibrations, from starts that learned potentials proposed, and r²SCAN+rVV10, optB88-vdW and RPBE are single points on those structures. optB88-vdW is close kin to rev-vdW-DF2, so their agreement shows little. RPBE has no dispersion, so it binds large fragments too weakly, to the slab and to each other. A star marks what is adsorbed. Energies are electronic, with no zero-point energy unless they say so. PET-MAD ran with D3 dispersion. The slab is Mo100, with its lowest 50 atoms held, in a cell of 1.75 nm² by 30 Å, with a dipole correction. Its k-mesh is 2×2 shifted for structures and 3×3 for energies, which are extrapolated from a Gaussian smearing of 0.2 eV. Each energy had a search for lower electronic states. rev-vdW-DF2's also tested for a magnet, and the other methods have spin only where it found one. In a bond or a structure the slab's atoms are marked (s) and the layer's (l), and z is from the slab's highest atom under the layer alone. Atoms count as bonded within 1.22 times the sum of their covalent radii plus 0.1 Å, and hollows of different stacking aren't told apart. Wavenumbers are with the slab held still, so by the reduced mass the stretch of a bond to one of its atoms is too low, by up to about half where that atom is much the lighter. The layer is held still too, so the stretch of a heavy atom's bond to one of its light atoms can be several times too low. The layer serves as the surface. Its atoms stay near their places in the lowest arrangement found in which all touch the slab, and none of the slab's moves by over about 1.8 Å. Each energy is taken against that layer alone. Whatever the equation names is added to the whole layer. Whether such a layer would form, or last at a process's temperature, isn't tested here. Each reactant and product is at its lowest found, in a cell of its own with the whole layer. But Mo((CH3)3CN)2(N(CH3)2)2* was sought by landing the free molecule, so a lower form may lie behind a barrier. A path may pass through such a form, and the values still count from the given one.", "the_layer_alone_in_rev-vdW-DF2": {"copies_by_their_bonds": {"Zn to 4 Mo": 25}, "contacts_of_bonding_length_between_copies": {"Zn–Zn": 50}}, "search": "The learned potential PET-MAD began 18 scans and 40 guesses with the bonds half made, and refined the lowest. DFT tried 2 of its lowest paths, and a lower one may exist. Moves between sites are taken to be faster than the step.", "known_errors": ["Against 15 barriers of small molecules on Ru, Rh, Ir and NiAl, derived from measurements (three are those of functionals that match molecular beams, one of them RPBE), the mean absolute error was 0.41 eV (46% of the mean size) in rev-vdW-DF2, 0.50 (55%) in r²SCAN+rVV10, 0.35 (39%) in optB88-vdW and 0.16 (18%) in RPBE. On average rev-vdW-DF2 put the 7 from the gas 0.56 eV (77%) too low, the 5 splittings on the surface 0.29 eV (31%) too low and the 3 recombinations 0.28 eV (22%) too high. In rev-vdW-DF2, 29 differences between them of over 0.2 eV (0.87 on average) were 58% off, and 86% had the right sign. So rev-vdW-DF2 missed our pass mark (0.2 eV and 25%, with differences under 50% off and 85% right in sign). RPBE met it. Trends between faces are barely tested. No measured case had a halogen, a precursor or a large ligand, or was on Mo or a silicide.", "In all 26 whole reactions that were checked against tabulated enthalpies (of metal halides, carbonyls and RuO₄), all four methods put the way from the gaseous precursor to the film too far uphill, by a mean 1.6 to 1.9 eV a molecule (47% to 57% of the mean size). Their spread doesn't show this error, and how it's shared among the steps is unknown.", "That check is of clean faces. Among spectators only two values were checked, water's binding among O on Ru and CO's barrier to burning among O on Rh (with 0.44 of a layer, against the measured 0.5), and the mean absolute error was 0.18 eV (20% of the mean size) in rev-vdW-DF2, 0.33 (37%) in r²SCAN+rVV10, 0.18 (21%) in optB88-vdW and 0.27 (30%) in RPBE. These are too few for a pass.", "A lower arrangement may exist. A fragment that is no step's reactant has seldom had such a start.", "Of 161 random states and tops on covered faces, a search twice as long from another seed found one lower by over 0.1 eV for 29 (18%), by 1.12 eV at most, and only a higher one for 25. It found one for 1 of the 2 that had none.", "In 14 random cases with no spin in the narrower cells, VASP's r²SCAN+rVV10 gave the saddles' heights over their two ends within 0.008 eV of this program's on average (1.0% of their mean size), and 0.04 eV at worst."], "outcome": "The top is a saddle that was converged on DFT's forces, with a negative curvature along its mode. DFT relaxations from its two sides gave the structures before and after it. Those could stop at 0.05 eV/Å, so either may be a shelf and no true minimum.", "top_above_the_reactants_eV": {"covered": {"rev-vdW-DF2": 1.53, "r²SCAN+rVV10": 1.68, "optB88-vdW": 1.53, "RPBE": 1.35, "range": "0.33 eV, 22% of their mean size (0.15 eV without RPBE)"}, "clean": {"rev-vdW-DF2": 0.42, "r²SCAN+rVV10": 0.45, "optB88-vdW": 0.49, "RPBE": 0.48}}, "top_above_the_free_molecule_eV": {"covered": {"rev-vdW-DF2": 0.34, "r²SCAN+rVV10": -0.06, "optB88-vdW": 0.1, "RPBE": 2.88, "range": "2.94 eV, 348% of their mean size (0.40 eV without RPBE)", "signs": "differ"}, "clean": {"rev-vdW-DF2": -4.26, "r²SCAN+rVV10": -4.83, "optB88-vdW": -4.19, "RPBE": 0.05}}, "rise_of_the_top_from_the_clean_face_eV": {"rev-vdW-DF2": 4.61, "r²SCAN+rVV10": 4.77, "optB88-vdW": 4.29, "RPBE": 2.84, "range": "1.93 eV, 47% of their mean size (0.48 eV without RPBE)", "signs": "agree"}, "rates": {"about": "By transition-state theory, at kT/h over the highest in free energy of the top and the two sides, with no tunnelling, diffusion or count of equivalent paths. Where two fragments meet, a constant is per site, and is to be multiplied by both coverages. The adsorbate's atoms vibrate harmonically on a rigid slab, with imaginary modes and those under 50 cm⁻¹ raised to that, which understates the entropy of what is loosely bound. They leave out the layer's own vibrations and the entropy of its arrangements. The products apart have no energy here, so no rise to them is counted.", "°C": [200, 300, 400], "forward": {"rev-vdW-DF2_zero_point_change_to_the_top_eV": -0.23, "rev-vdW-DF2_prefactor_over_the_top_at_300_°C_per_s": "6.3e+13", "log10_rate_constant_per_s": {"rev-vdW-DF2": [-0.1, 2.4, 4.2], "r²SCAN+rVV10": [-1.8, 1.0, 3.0], "optB88-vdW": [-0.2, 2.4, 4.2], "RPBE": [1.8, 4.0, 5.6], "range": [3.6, 3.0, 2.6], "range_without_RPBE": [1.7, 1.4, 1.2]}}, "from_the_gas": {"about": "Of an ideal gas that is trapped at every collision, and then either leaves or takes this step, on 15 sites a nm².", "collisions_per_site_and_s_at_10_Pa": [4500.0, 4100.0, 3700.0], "log10_chance_per_collision": {"rev-vdW-DF2": [-10.8, -10.3, -9.8], "r²SCAN+rVV10": [-6.5, -6.7, -6.8], "optB88-vdW": [-8.1, -8.1, -8.0], "RPBE": [-37.8, -32.6, -28.8], "range": [31.3, 25.9, 22.0], "range_without_RPBE": [4.3, 3.6, 3.0]}}}, "in_rev-vdW-DF2": {"apart": {"Mo((CH3)3CN)2(N(CH3)2)2*": "Mo to 2 Zn; N to 1 Zn (×2)"}, "along_the_path": {"before": {"eV_against_the_top_on_the_structures_mesh": -1.46, "parting_C35–H36_Å": 1.11, "bonded": "Mo to 2 Zn; N to 1 Zn (×2)"}, "top": {"eV_against_the_top_on_the_structures_mesh": 0.0, "parting_C35–H36_Å": 2.49, "bonded": "Mo to 1 Zn; H to 2 Zn; N to 1 Zn"}, "after": {"eV_against_the_top_on_the_structures_mesh": -0.5, "parting_C35–H36_Å": 3.06, "bonded": "Mo to 1 Zn; N to 1 Zn (×2); C to 1 Zn; H to 2 Zn"}}, "at_the_top": {"bonds_to_the_slab_Å": {"Mo1–Zn(l)": [3.02], "H36–Zn(l)": [1.78, 1.87], "N43–Zn(l)": [2.12]}, "own_bonds_Å": {"C2–C6": 1.54, "C6–C7": 1.54, "C6–C11": 1.54, "Mo1–N15": 1.76, "C6–N15": 1.44, "C16–C20": 1.54, "C20–C21": 1.54, "C20–C25": 1.53, "Mo1–N29": 1.77, "C20–N29": 1.46, "Mo1–N34": 2.16, "C30–N34": 1.46, "N34–C35": 1.31, "Mo1–N43": 2.18, "C39–N43": 1.47, "N43–C44": 1.47}, "bader_charge_e": -0.37, "bader_charges_e": {"Mo1": 1.88, "C2": 0.03, "C6": 0.4, "C7": 0.03, "C11": 0.03, "N15": -1.02, "C16": 0.02, "C20": 0.37, "C21": 0.02, "C25": 0.03, "N29": -1.0, "C30": 0.3, "N34": -1.16, "C35": 0.49, "C39": 0.31, "N43": -1.1, "C44": 0.31}, "work_function_eV": {"the_layer_alone": 4.58, "with_it": 3.37}, "wavenumbers_cm-1": "159i 30 40 45 50 53 57 64 74 85 97 100 107 112 150 179 186 198 201 205 210 225 237 243 249 256 262 266 280 291 298 299 325 340 350 355 359 363 371 390 439 450 481 514 522 531 553 564 573 593 651 786 789 809 890 894 897 899 901 929 931 942 1006 1007 1007 1009 1012 1024 1061 1063 1073 1079 1104 1110 1123 1169 1181 1184 1186 1188 1193 1205 1209 1334 1335 1336 1340 1342 1366 1370 1373 1378 1393 1396 1409 1415 1415 1419 1421 1425 1428 1430 1431 1433 1434 1441 1444 1447 1448 1460 1463 1494 2793 2844 2867 2901 2924 2927 2931 2943 2945 2950 2952 2954 2980 2987 2997 3002 3011 3012 3016 3016 3021 3024 3024 3025 3030 3037 3044 3059 3162", "structure_Å": "Mo1 0.00 0.00 5.07; C2 -0.59 1.77 8.57; H3 0.37 1.28 8.77; H4 -1.07 2.02 9.53; H5 -0.41 2.71 8.03; C6 -1.52 0.84 7.76; C7 -1.73 -0.46 8.57; H8 -0.79 -1.00 8.69; H9 -2.13 -0.21 9.56; H10 -2.45 -1.12 8.07; C11 -2.87 1.53 7.51; H12 -3.53 0.88 6.92; H13 -2.73 2.46 6.95; H14 -3.36 1.76 8.46; N15 -0.91 0.52 6.50; C16 2.97 -2.54 6.10; H17 3.17 -2.77 5.04; H18 2.12 -3.14 6.45; H19 3.86 -2.83 6.68; C20 2.71 -1.03 6.29; C21 3.98 -0.25 5.92; H22 3.86 0.82 6.12; H23 4.83 -0.62 6.51; H24 4.22 -0.38 4.85; C25 2.34 -0.75 7.75; H26 3.15 -1.08 8.42; H27 1.42 -1.29 8.03; H28 2.17 0.33 7.91; N29 1.62 -0.62 5.42; C30 -2.36 -2.06 5.47; H31 -2.50 -2.72 6.35; H32 -2.90 -2.53 4.62; H33 -2.80 -1.08 5.66; N34 -0.94 -1.94 5.15; C35 -0.31 -3.08 4.97; H36 -1.81 -3.96 3.18; H37 -0.81 -4.03 5.18; H38 0.75 -3.08 4.77; C39 1.79 2.48 4.99; H40 2.61 1.85 4.62; H41 1.99 3.53 4.68; H42 1.79 2.45 6.09; N43 0.50 2.02 4.44; C44 -0.51 2.99 4.88; H45 -1.52 2.69 4.56; H46 -0.30 4.00 4.45; H47 -0.51 3.09 5.98; Zn(l) -1.14 -0.59 2.33; Zn(l) -0.36 -3.29 2.20; Zn(l) -3.10 -3.26 2.18; Zn(l) 0.56 1.88 2.33"}}, "notes": ["Mo((CH3)3CN)2(N(CH3)2)2* is bound differently on the clean face (Mo to 4 Mo; N to 1 Mo (×4)), so the two faces' values are of unlike states.", "Mo((CH3)3CN)2(N(CH3)2)2* is taken as it lands from the gas, with no full bond from its Mo to the slab. A form with one may be much lower, and may be the one in which it lands on another face.", "The two faces' tops are bound in unlike ways, so their difference includes a change of path.", "In RPBE the reactant lies above the free molecule at this structure, so barriers and rates from that state mean little there."], "run_times": ["a search for a fragment's layers with the learned potential PET-MAD (137 atoms): 2,254 s on 16 vCPUs (AMD EPYC).", "anneals by molecular dynamics, and relaxations with a learned potential, and not DFT (125 atoms): 164 s on one shared H100.", "relaxations with a learned potential, and not DFT (125 atoms): 1 s on one shared H100.", "rev-vdW-DF2 relaxation of a slab in our DFT code (125 atoms): 340 s on 16 vCPUs (Intel Xeon).", "rev-vdW-DF2 single point on a slab in our DFT code, with a search for lower electronic states, 2 runs (125 atoms): 141 to 815 s each on 16 vCPUs (AMD EPYC, Intel Xeon).", "a search for a fragment's poses with the learned potential PET-MAD (172 atoms): 1,450 s on 16 vCPUs (Intel Xeon).", "a search for a step's saddles with the learned potential PET-MAD (172 atoms): 2,731 s on 16 vCPUs (Intel Xeon).", "rev-vdW-DF2 search for a saddle and its ends in our DFT code, with the learned potential PET-MAD choosing the steps (172 atoms): 28,606 s on 16 vCPUs (Intel Xeon).", "a run of our DFT code that needed more memory, 2 runs (125 to 172 atoms): 223 to 448 s each on 16 vCPUs (AMD EPYC, Intel Xeon).", "rev-vdW-DF2 single point on a slab in our DFT code, with a search for lower electronic states, 2 runs (125 to 172 atoms): 582 to 629 s each on 32 vCPUs (AMD EPYC, Intel Xeon).", "r²SCAN+rVV10 single point on a slab in our DFT code, with a search for lower electronic states, 2 runs (125 to 172 atoms): 525 to 1,490 s each on 16 vCPUs (AMD EPYC).", "optB88-vdW single point on a slab in our DFT code, with a search for lower electronic states, 2 runs (125 to 172 atoms): 230 to 307 s each on 16 vCPUs (AMD EPYC, Intel Xeon).", "RPBE single point on a slab in our DFT code, with a search for lower electronic states, 2 runs (125 to 172 atoms): 145 to 173 s each on 16 vCPUs (AMD EPYC).", "rev-vdW-DF2 force constants of an adsorbate by finite differences in our DFT code, 8 runs (172 atoms): 1,821 to 7,160 s each on 16 vCPUs (AMD EPYC, Intel Xeon)."]}